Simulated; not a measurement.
{"step": "SiH* → H* + Si*", "covered_by": "Si*, 16 in the cell, or 14.3 a nm²", "face": "Mo(110)", "about": "Part of a network of reactions for the thermal atomic layer deposition of Mo on itself. The slab was cut from the crystal at rev-vdW-DF2's lattice (a = 3.149 Å), and is 6.7 Å thick, with its lowest 50% of atoms held. In rev-vdW-DF2's tests of this slab with Cl, CO and an adatom, a finer k-mesh than the energies' moved an energy of adsorption by up to 0.03 eV (1.5%), a wider cell (where the site was the same) by 0.02 eV (0.8%), and more held layers by 0.02 eV (0.9%), where the percentages are of those energies' mean size. ", "method": "Plane-wave PAW DFT in our DFT code. rev-vdW-DF2 made the structures and vibrations, from starts that learned potentials proposed, and r²SCAN+rVV10, optB88-vdW and RPBE are single points on those structures. optB88-vdW is close kin to rev-vdW-DF2, so their agreement shows little. RPBE has no dispersion, so it binds large fragments too weakly, to the slab and to each other. A star marks what is adsorbed. Energies are electronic, with no zero-point energy unless they say so. PET-MAD ran with D3 dispersion. The slab is Mo64, with its lowest 32 atoms held, in a cell of 1.12 nm² by 25 Å, with a dipole correction. Its k-mesh is 2×2 shifted for structures and 3×3 for energies, which are extrapolated from a Gaussian smearing of 0.2 eV. Each energy had a search for lower electronic states. rev-vdW-DF2's also tested for a magnet, and the other methods have spin only where it found one. In a bond or a structure the slab's atoms are marked (s) and the layer's (l), and z is from the slab's highest atom under the layer alone. Atoms count as bonded within 1.22 times the sum of their covalent radii plus 0.1 Å, and hollows of different stacking aren't told apart. Wavenumbers are with the slab held still, so by the reduced mass the stretch of a bond to one of its atoms is too low, by up to about half where that atom is much the lighter. The layer is held still too, so the stretch of a heavy atom's bond to one of its light atoms can be several times too low. The layer serves as the surface. Its atoms stay near their places in the lowest arrangement found in which all touch the slab, and none of the slab's moves by over about 1.8 Å. Each energy is taken against that layer alone. Whatever the equation names is added to the whole layer. Whether such a layer would form, or last at a process's temperature, isn't tested here. Each reactant and product is at its lowest found, in a cell of its own with the whole layer.", "the_layer_alone_in_rev-vdW-DF2": {"copies_by_their_bonds": {"Si to 3 Mo": 9, "Si to 4 Mo": 5, "Si to 2 Mo": 2}, "contacts_of_bonding_length_between_copies": {"Si–Si": 26}}, "search": "The learned potential PET-MAD began 18 scans and 40 guesses with the bonds half made, and refined the lowest. DFT tried 2 of its lowest paths, and a lower one may exist. Moves between sites are taken to be faster than the step.", "known_errors": ["Against 15 barriers of small molecules on Ru, Rh, Ir and NiAl, derived from measurements (three are those of functionals that match molecular beams, one of them RPBE), the mean absolute error was 0.41 eV (46% of the mean size) in rev-vdW-DF2, 0.50 (55%) in r²SCAN+rVV10, 0.35 (39%) in optB88-vdW and 0.16 (18%) in RPBE. On average rev-vdW-DF2 put the 7 from the gas 0.56 eV (77%) too low, the 5 splittings on the surface 0.29 eV (31%) too low and the 3 recombinations 0.28 eV (22%) too high. In rev-vdW-DF2, 29 differences between them of over 0.2 eV (0.87 on average) were 58% off, and 86% had the right sign. So rev-vdW-DF2 missed our pass mark (0.2 eV and 25%, with differences under 50% off and 85% right in sign). RPBE met it. Trends between faces are barely tested. No measured case had a halogen, a precursor or a large ligand, or was on Mo or a silicide.", "That check is of clean faces. Among spectators only two values were checked, water's binding among O on Ru and CO's barrier to burning among O on Rh (with 0.44 of a layer, against the measured 0.5), and the mean absolute error was 0.18 eV (20% of the mean size) in rev-vdW-DF2, 0.33 (37%) in r²SCAN+rVV10, 0.18 (21%) in optB88-vdW and 0.27 (30%) in RPBE. These are too few for a pass.", "A lower arrangement may exist. A fragment that is no step's reactant has seldom had such a start.", "Of 161 random states and tops on covered faces, a search twice as long from another seed found one lower by over 0.1 eV for 29 (18%), by 1.12 eV at most, and only a higher one for 25. It found one for 1 of the 2 that had none.", "In 14 random cases with no spin in the narrower cells, VASP's r²SCAN+rVV10 gave the saddles' heights over their two ends within 0.008 eV of this program's on average (1.0% of their mean size), and 0.04 eV at worst."], "outcome": "The top is a saddle that was converged on DFT's forces, with a negative curvature along its mode. DFT relaxations from its two sides gave the structures before and after it. Those could stop at 0.05 eV/Å, so either may be a shelf and no true minimum.", "top_above_the_reactants_eV": {"covered": {"rev-vdW-DF2": 0.34, "r²SCAN+rVV10": 0.38, "optB88-vdW": 0.26, "RPBE": 0.32, "range": "0.12 eV, 37% of their mean size (0.12 eV without RPBE)"}, "clean": {"rev-vdW-DF2": 0.33, "r²SCAN+rVV10": 0.41, "optB88-vdW": 0.35, "RPBE": 0.41}}, "top_above_the_products_eV": {"covered": {"rev-vdW-DF2": 0.59, "r²SCAN+rVV10": 0.68, "optB88-vdW": 0.61, "RPBE": 0.59, "range": "0.09 eV, 15% of their mean size (0.09 eV without RPBE)"}, "clean": {"rev-vdW-DF2": 0.7, "r²SCAN+rVV10": 0.79, "optB88-vdW": 0.69, "RPBE": 0.68}}, "reaction_energy_eV": {"covered": {"rev-vdW-DF2": -0.25, "r²SCAN+rVV10": -0.3, "optB88-vdW": -0.35, "RPBE": -0.27, "range": "0.10 eV, 34% of their mean size (0.10 eV without RPBE)", "signs": "agree"}, "clean": {"rev-vdW-DF2": -0.37, "r²SCAN+rVV10": -0.38, "optB88-vdW": -0.34, "RPBE": -0.27}}, "rise_of_the_top_from_the_clean_face_eV": {"rev-vdW-DF2": 1.16, "r²SCAN+rVV10": 1.2, "optB88-vdW": 1.32, "RPBE": 1.16, "range": "0.16 eV, 13% of their mean size (0.16 eV without RPBE)", "signs": "agree"}, "rates": {"about": "By transition-state theory, at kT/h over the highest in free energy of the top and the two sides, with no tunnelling, diffusion or count of equivalent paths. Where two fragments meet, a constant is per site, and is to be multiplied by both coverages. The adsorbate's atoms vibrate harmonically on a rigid slab, with imaginary modes and those under 50 cm⁻¹ raised to that, which understates the entropy of what is loosely bound. They leave out the layer's own vibrations and the entropy of its arrangements.", "°C": [200, 300, 400], "forward": {"rev-vdW-DF2_zero_point_change_to_the_top_eV": -0.05, "rev-vdW-DF2_prefactor_over_the_top_at_300_°C_per_s": "5.6e+12", "log10_rate_constant_per_s": {"rev-vdW-DF2": [9.7, 10.2, 10.6], "r²SCAN+rVV10": [9.3, 9.9, 10.4], "optB88-vdW": [10.5, 10.9, 11.2], "RPBE": [9.9, 10.4, 10.8], "range": [1.2, 1.0, 0.8], "range_without_RPBE": [1.2, 1.0, 0.8]}}, "backward": {"rev-vdW-DF2_zero_point_change_to_the_top_eV": -0.05, "rev-vdW-DF2_prefactor_over_the_top_at_300_°C_per_s": "5.2e+12", "log10_rate_constant_per_s": {"rev-vdW-DF2": [6.9, 8.0, 8.7], "r²SCAN+rVV10": [5.9, 7.1, 8.0], "optB88-vdW": [6.7, 7.8, 8.5], "RPBE": [6.9, 7.9, 8.7], "range": [1.0, 0.9, 0.7], "range_without_RPBE": [1.0, 0.9, 0.7]}}}, "in_rev-vdW-DF2": {"apart": {"SiH*": "Si to 4 Mo and 5 Si", "H*": "H to 1 Si", "Si*": "Si to 3 Mo and 3 Si"}, "along_the_path": {"before": {"eV_against_the_top_on_the_structures_mesh": -0.32, "parting_Si1–H2_Å": 1.5, "bonded": "Si to 4 Mo and 3 Si"}, "top": {"eV_against_the_top_on_the_structures_mesh": 0.0, "parting_Si1–H2_Å": 2.0, "bonded": "Si to 3 Mo and 3 Si; H to 1 Si"}, "after": {"eV_against_the_top_on_the_structures_mesh": -0.04, "parting_Si1–H2_Å": 2.56, "bonded": "Si to 3 Mo and 3 Si; H to 1 Si"}}, "at_the_top": {"bonds_to_the_slab_Å": {"Si1–Si(l)": [2.38, 2.39, 2.63], "Si1–Mo(s)": [2.6, 2.63, 2.65], "H2–Si(l)": [1.58]}, "bader_charge_e": -0.63, "bader_charges_e": {"Si1": -0.05, "H2": -0.58}, "work_function_eV": {"the_layer_alone": 4.97, "with_it": 4.91}, "wavenumbers_cm-1": "309i 237 275 308 625 1621", "structure_Å": "Si1 0.00 0.00 1.89; H2 -1.47 0.53 3.15; Mo(s) -1.53 -0.80 -0.10; Mo(s) 1.24 -0.89 -0.22; Mo(s) 0.31 1.73 -0.09; Si(l) -2.60 0.39 2.05; Si(l) 0.75 -2.25 2.01; Si(l) 1.64 1.69 2.30"}}, "notes": ["The equation's Si* is a further atom on the whole layer, which is often bound more weakly than the layer's own, and its coverage isn't the layer's."], "doubts": ["Some of these results are doubtful; see the notes after them."], "notes_on_the_results": {"doubts": ["SiH* moves distant atoms of the slab or the layer by up to 0.46 Å, so its energy may include a change of the face itself.", "Si* moves distant atoms of the slab or the layer by up to 1.56 Å, so its energy may include a change of the face itself.", "The top moves an atom of the slab or the layer by 1.37 Å, so it doesn't simply lie on the face as that was cut."]}, "run_times": ["a search for a fragment's layers with the learned potential PET-MAD (89 atoms): 1,412 s on 16 vCPUs (AMD EPYC).", "anneals by molecular dynamics, and relaxations with a learned potential, and not DFT (80 atoms): 109 s on one shared H100.", "relaxations with a learned potential, and not DFT (80 atoms): 2 s on one shared H100.", "rev-vdW-DF2 relaxation of a slab in our DFT code, 5 runs (80 atoms): 53 to 97 s each on 16 vCPUs (AMD EPYC).", "rev-vdW-DF2 single point on a slab in our DFT code, with a search for lower electronic states, 4 runs (80 to 82 atoms): 26 to 808 s each on 16 vCPUs (AMD EPYC, Intel Xeon).", "a search for a fragment's poses with the learned potential PET-MAD (82 atoms): 207 s on 16 vCPUs (Intel Xeon).", "a search for a step's saddles with the learned potential PET-MAD (82 atoms): 450 s on 16 vCPUs (AMD EPYC).", "rev-vdW-DF2 search for a saddle and its ends in our DFT code, with the learned potential PET-MAD choosing the steps (82 atoms): 945 s on 16 vCPUs (Intel Xeon).", "r²SCAN+rVV10 single point on a slab in our DFT code, with a search for lower electronic states, 2 runs (80 to 82 atoms): 293 to 474 s each on 16 vCPUs (Intel Xeon).", "optB88-vdW single point on a slab in our DFT code, with a search for lower electronic states, 2 runs (80 to 82 atoms): 47 to 88 s each on 16 vCPUs (AMD EPYC, Intel Xeon).", "RPBE single point on a slab in our DFT code, with a search for lower electronic states, 2 runs (80 to 82 atoms): 42 to 78 s each on 16 vCPUs (AMD EPYC).", "rev-vdW-DF2 force constants of an adsorbate by finite differences in our DFT code (82 atoms): 229 s on 16 vCPUs (AMD EPYC)."]}